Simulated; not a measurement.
{"formula": "Y2W3Si4", "space_group": "P2_1/c", "property": "Bader charges", "method": {"name": "r²SCAN, with Bader's analysis of the density", "program": "our DFT code", "known_error": "In our tests on over 100 crystals, our DFT code's and VASP's mean charges of an element differed by 0.01 e in the median, and by about 0.3 e at most, in perchlorates, where our DFT code's match a calculation with all the electrons."}, "notes": ["Sites are numbered by element in the order of the structure's list, and are given only where an element's atoms differ by 0.05 e or more.", "A Bader charge is not an oxidation state: in a salt it's usually smaller, and in an alloy it also counts how the atoms share the space.", "Our own script averages the atoms' charges, and gives any maximum of the density on a bond between two like atoms of a non-metal or metalloid to those atoms.", "Electrons between the atoms, as in an electride, count as an atom's unless the density has a maximum there.", "The values leave out spin–orbit coupling."], "structure": {"cell": {"a": 6.811, "b": 6.901, "c": 6.746, "beta": 108.88}, "sites": [["Y", "4e", 0.3099, 0.17, 0.4382], ["W", "2a", 0, 0, 0], ["W", "4e", 0.2481, 0.6594, 0.2521], ["Si", "4e", 0.0051, 0.6316, 0.8736], ["Si", "4e", 0.4099, 0.5459, 0.6332]], "relaxed_in": "r²SCAN", "starting_structure": "a calculated one from the Alexandria database"}, "values": {"mean_charges_e": {"Y": 1.56, "W": 0.11, "Si": -0.86}, "charges_of_unlike_sites_e": {"W1": 0.2, "W2": 0.07, "Si1": -0.78, "Si2": -0.95}, "mean_basin_volumes_Å3": {"Y": 14.0, "W": 17.8, "Si": 17.2}}, "ground_state": {"method": "r²SCAN", "program": "our DFT code", "energy_above_hull_meV_per_atom": 0, "magnetic_order": "none"}, "run_times": {"this_property": ["Our DFT code, r²SCAN single point with Bader charges (18 atoms, 336 k-points): 30 s on 16 vCPUs (AMD EPYC)."]}}